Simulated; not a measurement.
{"formula": "Y5NiBi2", "space_group": "Pnma", "property": "magnetic ground state among collinear orders", "method": {"name": "r²SCAN+rVV10", "program": "dft", "known_error": "On metals of V to Ni other than oxides and halides in our tests, it told rightly whether a magnet has a net moment or is an antiferromagnet in 82 of 96, made strong magnets' net moments 14% too large on average, and gave moments to 13 of 22 that have no magnetic order. Its competing phases and elements may have used any of our builds. Put on one zero, their energies agreed within 0.13 meV per atom in nine of ten, but about one magnetic run in fifty ended in another state."}, "notes": ["The moments are spins alone, and a site's is that within a sphere whose radius is about 0.4 of its atom's shortest bond.", "A label such as Y1 counts that element's sites, in the structure's order.", "The values with spin–orbit coupling rest on a further run, with no atom moved and the spins started along c. All the others leave it out.", "The polarisation is averaged over about 0.1 eV.", "Moments that are too large can reverse the polarisation's sign, as they do in iron.", "In our tests, without rVV10, r²SCAN made most magnetic metals' net moments too large, a few by over half. A weak moment can be several times too large, and even a large one may not be real."], "caution": "Some of these results are doubtful; see the notes after them.", "values": {"magnetic_order": "ferromagnetic", "kind_of_order_is_decided_in_this_method": false, "net_moment_μB_per_formula_unit": 1.19, "magnetisation_T": 0.063, "site_moments_μB": {"Y1": 0.12, "Y2": 0.07, "Y4": 0.06, "Ni": 0.13}, "spin_polarisation_at_fermi_level_percent": 34, "with_spin_orbit": {"net_spin_moment_μB_per_formula_unit": 1.2}, "without_it_on_the_same_k_points": {"net_spin_moment_μB_per_formula_unit": 1.19}, "list_of_orders": [{"order": "parallel spins", "energy_meV_per_magnetic_atom": 0}, {"order": "no moments", "energy_meV_per_magnetic_atom": 25}]}, "structure": {"cell": {"a": 12.305, "b": 8.842, "c": 8.058}, "sites": [["Y", "4c", 0.0014, 0.25, 0.0463], ["Y", "4c", 0.1897, 0.25, 0.625], ["Y", "4c", 0.2976, 0.25, 0.1575], ["Y", "8d", 0.0658, 0.538, 0.3218], ["Ni", "4c", 0.0106, 0.25, 0.4265], ["Bi", "8d", 0.1738, 0.0076, 0.9325]], "relaxed_in": "r²SCAN+rVV10", "starting_structure": "a calculated one from the Alexandria database"}, "ground_state": {"method": "r²SCAN+rVV10", "program": "dft", "energy_above_hull_meV_per_atom": 0}, "notes_on_the_results": {"notes": ["A rougher run with slight opposed spins ended close enough in energy to parallel spins that those may not be the lowest, so the kind of order isn't decided.", "By their coarse meshes of k-points, the list's energies can be several meV off.", "This is the lowest state found from six collinear starts. The list's distances and energies, per magnetic atom, are from rougher runs with fewer k-points, on the structure relaxed from parallel spins. With the two compared states relaxed and with the full k-points, the best other state lies 22 meV per magnetic atom higher. Most of the moment lies outside the spheres of the atoms that count as magnetic, so these energies aren't couplings between those atoms' spins. One rougher run, whose opposed spins are slight within the atomic spheres, ended 8.6 meV per magnetic atom above parallel spins, and isn't counted among the other states. So parallel spins may lead by less or not at all. The atoms that count as magnetic here are 2/5 of the Y and all of the Ni."]}}